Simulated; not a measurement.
{"formula": "YCo2B6", "space_group": "Immm", "property": "Bader charges", "method": {"name": "r²SCAN, with Bader's analysis of the density", "program": "our DFT code", "known_error": "In our tests on over 100 crystals, our DFT code's and VASP's mean charges of an element differed by 0.01 e in the median, and by about 0.3 e at most, in perchlorates, where our DFT code's match a calculation with all the electrons."}, "notes": ["Sites are numbered by element in the order of the structure's list, and are given only where an element's atoms differ by 0.05 e or more.", "A Bader charge is not an oxidation state: in a salt it's usually smaller, and in an alloy it also counts how the atoms share the space.", "Our own script averages the atoms' charges, and gives any maximum of the density on a bond between two like atoms of a non-metal or metalloid to those atoms.", "Electrons between the atoms, as in an electride, count as an atom's unless the density has a maximum there.", "The remaining notes are on the crystal's structure and ground state.", "r²SCAN puts the magnetic metals Cr, Fe and Co too low in energy beside many of their compounds, so one that has been made can seem unstable, most of all where that element is among its competing phases."], "structure": {"cell": {"a": 3.128, "b": 6.147, "c": 8.206}, "sites": [["Y", "2a", 0, 0, 0], ["Co", "4j", 0.5, 0, 0.3408], ["B", "4h", 0, 0.1448, 0.5], ["B", "8l", 0, 0.2354, 0.3048]], "relaxed_in": "r²SCAN", "starting_structure": "a calculated one from the Open Quantum Materials Database"}, "values": {"mean_charges_e": {"Y": 1.79, "Co": 0.25, "B": -0.38}, "charges_of_unlike_sites_e": {"B1": -0.46, "B2": -0.34}, "mean_basin_volumes_Å3": {"Y": 12.8, "Co": 9.3, "B": 7.9}}, "ground_state": {"method": "r²SCAN", "program": "our DFT code", "energy_above_hull_meV_per_atom": 40, "magnetic_order": "none"}, "run_times": {"this_property": ["Our DFT code, r²SCAN single point with Bader charges (9 atoms, 1,152 k-points): 30 s on 4 vCPUs (AMD EPYC)."]}}